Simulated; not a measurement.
{"formula": "MgTe2O5", "space_group": "Pbcn", "property": "infrared spectrum", "method": {"name": "r²SCAN, from the harmonic vibrations at Γ and the Born charges", "program": "dft", "known_error": "In our tests of r²SCAN on 200 measured infrared and Raman lines of 41 crystals, half of the frequencies were within 1.6% and nine in ten within 7%, soft ones worst, but no intensity was compared with a measurement."}, "notes": ["By symmetry, the optical modes are 11Ag + 13B1g + 11B2g + 13B3g, seen in Raman spectra alone; 12B1u + 10B2u + 12B3u, seen in infrared spectra alone; and 11Au, seen in neither.", "Only a few kinds of bond are examined in naming a mode's motion, so it may also stretch others.", "The lines are at their harmonic, transverse frequencies. Stability away from Γ wasn't calculated. Intensities are areas, averaged over directions and for a mole of the formula as it's written. A relative one has the largest as 100, and is null where symmetry forbids the line. Brackets give the direction of the field that is absorbed. Only the main shares of the kinetic energy are given.", "The values leave out spin–orbit coupling.", "The remaining notes are on the crystal's structure and ground state.", "The gap in r²SCAN is typically 20 to 30% too narrow, by our tests."], "caution": "Some of these results are doubtful; see the notes after them.", "values": {"infrared_active_lines": 34, "strongest_line_cm-1": 404, "its_intensity_km_per_mol": 985, "total_intensity_km_per_mol": 6608, "highest_polar_longitudinal_frequency_cm-1": 805, "lines": [{"frequency_cm-1": 41, "symmetry": "B1g", "relative_intensity": null, "raman_active": true, "kinetic_energy": "Te 79%, O 19%", "motion": "shifts Te₂O₅ groups"}, {"frequency_cm-1": 57, "symmetry": "B1u (∥ c)", "relative_intensity": 0, "raman_active": false, "kinetic_energy": "O 56%, Te 40%", "motion": "shifts Te₂O₅ groups"}, {"frequency_cm-1": 61, "symmetry": "B3u (∥ a)", "relative_intensity": 6, "raman_active": false, "kinetic_energy": "Te 87%", "motion": "shifts Te₂O₅ groups"}, {"frequency_cm-1": 71, "symmetry": "B3g", "relative_intensity": null, "raman_active": true, "kinetic_energy": "Te 84%", "motion": "shifts Te₂O₅ groups"}, {"frequency_cm-1": 83, "symmetry": "B3g", "relative_intensity": null, "raman_active": true, "kinetic_energy": "Te 79%, O 18%", "motion": "shifts Te₂O₅ groups"}, {"frequency_cm-1": 92, "symmetry": "B3u (∥ a)", "relative_intensity": 9, "raman_active": false, "kinetic_energy": "Te 69%, O 22%", "motion": "turns Te₂O₅ groups"}, {"frequency_cm-1": 95, "symmetry": "B1u (∥ c)", "relative_intensity": 0, "raman_active": false, "kinetic_energy": "O 59%, Te 26%, Mg 15%", "motion": "bends Te₂O₅ groups"}, {"frequency_cm-1": 99, "symmetry": "Ag", "relative_intensity": null, "raman_active": true, "kinetic_energy": "O 54%, Te 43%"}, {"frequency_cm-1": 110, "symmetry": "Au", "relative_intensity": null, "raman_active": false, "kinetic_energy": "Te 75%, O 25%", "motion": "shifts Te₂O₅ groups"}, {"frequency_cm-1": 116, "symmetry": "B2g", "relative_intensity": null, "raman_active": true, "kinetic_energy": "Te 78%, O 21%", "motion": "shifts Te₂O₅ groups"}, {"frequency_cm-1": 116, "symmetry": "B1g", "relative_intensity": null, "raman_active": true, "kinetic_energy": "Te 54%, O 43%", "motion": "shifts Te₂O₅ groups"}, {"frequency_cm-1": 119, "symmetry": "B3g", "relative_intensity": null, "raman_active": true, "kinetic_energy": "Te 68%, O 29%", "motion": "turns Te₂O₅ groups"}, {"frequency_cm-1": 121, "symmetry": "B1u (∥ c)", "relative_intensity": 0, "raman_active": false, "kinetic_energy": "Te 64%, O 29%", "motion": "turns Te₂O₅ groups"}, {"frequency_cm-1": 121, "symmetry": "B1g", "relative_intensity": null, "raman_active": true, "kinetic_energy": "O 58%, Te 42%", "motion": "bends Te₂O₅ groups"}, {"frequency_cm-1": 127, "symmetry": "Au", "relative_intensity": null, "raman_active": false, "kinetic_energy": "Te 75%, O 22%", "motion": "turns Te₂O₅ groups"}, {"frequency_cm-1": 133, "symmetry": "B2u (∥ b)", "relative_intensity": 0, "raman_active": false, "kinetic_energy": "Te 80%"}, {"frequency_cm-1": 134, "symmetry": "Ag", "relative_intensity": null, "raman_active": true, "kinetic_energy": "Te 74%, O 26%", "motion": "turns Te₂O₅ groups"}, {"frequency_cm-1": 136, "symmetry": "B3g", "relative_intensity": null, "raman_active": true, "kinetic_energy": "O 86%"}, {"frequency_cm-1": 138, "symmetry": "B2g", "relative_intensity": null, "raman_active": true, "kinetic_energy": "Te 67%, O 29%", "motion": "turns Te₂O₅ groups"}, {"frequency_cm-1": 144, "symmetry": "B1g", "relative_intensity": null, "raman_active": true, "kinetic_energy": "Te 58%, O 38%", "motion": "turns Te₂O₅ groups"}, {"frequency_cm-1": 158, "symmetry": "B3u (∥ a)", "relative_intensity": 2, "raman_active": false, "kinetic_energy": "O 62%, Mg 26%"}, {"frequency_cm-1": 158, "symmetry": "Ag", "relative_intensity": null, "raman_active": true, "kinetic_energy": "Te 78%, O 19%", "motion": "bends Te₂O₅ groups"}, {"frequency_cm-1": 159, "symmetry": "B1u (∥ c)", "relative_intensity": 27, "raman_active": false, "kinetic_energy": "O 62%, Te 37%", "motion": "turns Te₂O₅ groups"}, {"frequency_cm-1": 160, "symmetry": "Au", "relative_intensity": null, "raman_active": false, "kinetic_energy": "Te 75%, O 24%", "motion": "bends Te₂O₅ groups"}, {"frequency_cm-1": 165, "symmetry": "B2g", "relative_intensity": null, "raman_active": true, "kinetic_energy": "Te 75%, O 24%", "motion": "bends Te₂O₅ groups"}, {"frequency_cm-1": 175, "symmetry": "B2u (∥ b)", "relative_intensity": 0, "raman_active": false, "kinetic_energy": "Te 52%, O 41%"}, {"frequency_cm-1": 183, "symmetry": "B3u (∥ a)", "relative_intensity": 4, "raman_active": false, "kinetic_energy": "O 92%", "motion": "bends Te₂O₅ groups"}, {"frequency_cm-1": 187, "symmetry": "B3g", "relative_intensity": null, "raman_active": true, "kinetic_energy": "O 88%"}, {"frequency_cm-1": 188, "symmetry": "B2u (∥ b)", "relative_intensity": 0, "raman_active": false, "kinetic_energy": "O 71%, Te 27%", "motion": "bends Te₂O₅ groups"}, {"frequency_cm-1": 200, "symmetry": "B1g", "relative_intensity": null, "raman_active": true, "kinetic_energy": "O 77%, Te 23%", "motion": "turns Te₂O₅ groups"}, {"frequency_cm-1": 205, "symmetry": "B3u (∥ a)", "relative_intensity": 2, "raman_active": false, "kinetic_energy": "O 86%"}, {"frequency_cm-1": 218, "symmetry": "Au", "relative_intensity": null, "raman_active": false, "kinetic_energy": "O 67%, Mg 33%", "motion": "bends Te₂O₅ groups"}, {"frequency_cm-1": 221, "symmetry": "Ag", "relative_intensity": null, "raman_active": true, "kinetic_energy": "O 51%, Te 49%", "motion": "bends Te₂O₅ groups"}, {"frequency_cm-1": 224, "symmetry": "B2g", "relative_intensity": null, "raman_active": true, "kinetic_energy": "O 93%", "motion": "bends Te₂O₅ groups"}, {"frequency_cm-1": 237, "symmetry": "B1g", "relative_intensity": null, "raman_active": true, "kinetic_energy": "O 77%, Mg 19%", "motion": "bends Te₂O₅ groups"}, {"frequency_cm-1": 245, "symmetry": "B1u (∥ c)", "relative_intensity": 8, "raman_active": false, "kinetic_energy": "O 79%, Mg 16%", "motion": "bends Te₂O₅ groups"}, {"frequency_cm-1": 248, "symmetry": "Au", "relative_intensity": null, "raman_active": false, "kinetic_energy": "O 67%, Te 32%", "motion": "bends Te₂O₅ groups"}, {"frequency_cm-1": 251, "symmetry": "B2g", "relative_intensity": null, "raman_active": true, "kinetic_energy": "O 55%, Mg 29%, Te 15%", "motion": "bends Te₂O₅ groups"}, {"frequency_cm-1": 252, "symmetry": "B3g", "relative_intensity": null, "raman_active": true, "kinetic_energy": "O 71%, Mg 23%", "motion": "bends Te₂O₅ groups"}, {"frequency_cm-1": 255, "symmetry": "B1u (∥ c)", "relative_intensity": 5, "raman_active": false, "kinetic_energy": "O 44%, Mg 39%, Te 17%"}, {"frequency_cm-1": 259, "symmetry": "B3g", "relative_intensity": null, "raman_active": true, "kinetic_energy": "O 53%, Mg 40%"}, {"frequency_cm-1": 267, "symmetry": "Ag", "relative_intensity": null, "raman_active": true, "kinetic_energy": "O 78%, Te 19%", "motion": "bends Te₂O₅ groups"}, {"frequency_cm-1": 287, "symmetry": "Ag", "relative_intensity": null, "raman_active": true, "kinetic_energy": "Mg 87%", "motion": "stretches Mg–O"}, {"frequency_cm-1": 291, "symmetry": "B1g", "relative_intensity": null, "raman_active": true, "kinetic_energy": "Mg 64%, O 31%"}, {"frequency_cm-1": 298, "symmetry": "B2u (∥ b)", "relative_intensity": 5, "raman_active": false, "kinetic_energy": "O 68%, Te 27%", "motion": "bends Te₂O₅ groups"}, {"frequency_cm-1": 304, "symmetry": "B3u (∥ a)", "relative_intensity": 2, "raman_active": false, "kinetic_energy": "O 54%, Mg 40%"}, {"frequency_cm-1": 307, "symmetry": "B3u (∥ a)", "relative_intensity": 11, "raman_active": false, "kinetic_energy": "O 54%, Mg 28%, Te 18%", "motion": "bends Te₂O₅ groups"}, {"frequency_cm-1": 311, "symmetry": "B2g", "relative_intensity": null, "raman_active": true, "kinetic_energy": "Mg 61%, O 20%, Te 19%", "motion": "stretches Mg–O"}, {"frequency_cm-1": 312, "symmetry": "B2u (∥ b)", "relative_intensity": 31, "raman_active": false, "kinetic_energy": "Mg 72%, O 24%", "motion": "stretches Mg–O"}, {"frequency_cm-1": 314, "symmetry": "Au", "relative_intensity": null, "raman_active": false, "kinetic_energy": "O 77%, Mg 18%", "motion": "bends Te₂O₅ groups"}, {"frequency_cm-1": 326, "symmetry": "B1u (∥ c)", "relative_intensity": 11, "raman_active": false, "kinetic_energy": "O 51%, Mg 44%"}, {"frequency_cm-1": 329, "symmetry": "B1g", "relative_intensity": null, "raman_active": true, "kinetic_energy": "O 68%, Mg 27%", "motion": "bends Te₂O₅ groups"}, {"frequency_cm-1": 331, "symmetry": "Ag", "relative_intensity": null, "raman_active": true, "kinetic_energy": "O 99%", "motion": "bends Te₂O₅ groups"}, {"frequency_cm-1": 344, "symmetry": "B3u (∥ a)", "relative_intensity": 69, "raman_active": false, "kinetic_energy": "Mg 55%, O 41%", "motion": "stretches Mg–O"}, {"frequency_cm-1": 345, "symmetry": "B3g", "relative_intensity": null, "raman_active": true, "kinetic_energy": "O 52%, Mg 38%", "motion": "stretches Mg–O"}, {"frequency_cm-1": 360, "symmetry": "Au", "relative_intensity": null, "raman_active": false, "kinetic_energy": "O 62%, Mg 33%", "motion": "stretches Mg–O"}, {"frequency_cm-1": 366, "symmetry": "B1u (∥ c)", "relative_intensity": 6, "raman_active": false, "kinetic_energy": "O 59%, Mg 31%", "motion": "bends Te₂O₅ groups"}, {"frequency_cm-1": 367, "symmetry": "B3g", "relative_intensity": null, "raman_active": true, "kinetic_energy": "Mg 77%, O 21%", "motion": "stretches Mg–O"}, {"frequency_cm-1": 368, "symmetry": "B1g", "relative_intensity": null, "raman_active": true, "kinetic_energy": "Mg 65%, O 31%"}, {"frequency_cm-1": 380, "symmetry": "B2u (∥ b)", "relative_intensity": 29, "raman_active": false, "kinetic_energy": "O 92%", "motion": "bends Te₂O₅ groups"}, {"frequency_cm-1": 380, "symmetry": "B2g", "relative_intensity": null, "raman_active": true, "kinetic_energy": "O 94%", "motion": "bends Te₂O₅ groups"}, {"frequency_cm-1": 401, "symmetry": "Ag", "relative_intensity": null, "raman_active": true, "kinetic_energy": "O 92%", "motion": "bends Te₂O₅ groups"}, {"frequency_cm-1": 404, "symmetry": "B1u (∥ c)", "relative_intensity": 100, "raman_active": false, "kinetic_energy": "O 68%, Mg 29%", "motion": "stretches Mg–O"}, {"frequency_cm-1": 411, "symmetry": "B2g", "relative_intensity": null, "raman_active": true, "kinetic_energy": "O 95%", "motion": "bends Te₂O₅ groups"}, {"frequency_cm-1": 413, "symmetry": "B1g", "relative_intensity": null, "raman_active": true, "kinetic_energy": "O 81%", "motion": "bends Te₂O₅ groups"}, {"frequency_cm-1": 417, "symmetry": "B3g", "relative_intensity": null, "raman_active": true, "kinetic_energy": "O 86%", "motion": "bends Te₂O₅ groups"}, {"frequency_cm-1": 418, "symmetry": "B3u (∥ a)", "relative_intensity": 15, "raman_active": false, "kinetic_energy": "O 78%, Mg 20%", "motion": "bends Te₂O₅ groups"}, {"frequency_cm-1": 423, "symmetry": "Au", "relative_intensity": null, "raman_active": false, "kinetic_energy": "O 91%", "motion": "bends Te₂O₅ groups"}, {"frequency_cm-1": 430, "symmetry": "Ag", "relative_intensity": null, "raman_active": true, "kinetic_energy": "O 91%", "motion": "stretches Te–O symmetrically"}, {"frequency_cm-1": 431, "symmetry": "B2u (∥ b)", "relative_intensity": 26, "raman_active": false, "kinetic_energy": "O 92%", "motion": "bends Te₂O₅ groups"}, {"frequency_cm-1": 442, "symmetry": "B2u (∥ b)", "relative_intensity": 14, "raman_active": false, "kinetic_energy": "O 94%"}, {"frequency_cm-1": 444, "symmetry": "B2g", "relative_intensity": null, "raman_active": true, "kinetic_energy": "O 87%", "motion": "stretches Te–O symmetrically"}, {"frequency_cm-1": 485, "symmetry": "Au", "relative_intensity": null, "raman_active": false, "kinetic_energy": "O 84%", "motion": "stretches Te–O symmetrically"}, {"frequency_cm-1": 510, "symmetry": "B3u (∥ a)", "relative_intensity": 36, "raman_active": false, "kinetic_energy": "O 95%", "motion": "stretches Te–O antisymmetrically"}, {"frequency_cm-1": 519, "symmetry": "B3g", "relative_intensity": null, "raman_active": true, "kinetic_energy": "O 96%", "motion": "stretches Te–O antisymmetrically"}, {"frequency_cm-1": 575, "symmetry": "B1u (∥ c)", "relative_intensity": 50, "raman_active": false, "kinetic_energy": "O 89%", "motion": "stretches Te–O antisymmetrically"}, {"frequency_cm-1": 576, "symmetry": "B1g", "relative_intensity": null, "raman_active": true, "kinetic_energy": "O 94%", "motion": "stretches Te–O antisymmetrically"}, {"frequency_cm-1": 670, "symmetry": "B1u (∥ c)", "relative_intensity": 34, "raman_active": false, "kinetic_energy": "O 91%", "motion": "stretches Te–O"}, {"frequency_cm-1": 677, "symmetry": "B1g", "relative_intensity": null, "raman_active": true, "kinetic_energy": "O 91%", "motion": "stretches Te–O"}, {"frequency_cm-1": 677, "symmetry": "Ag", "relative_intensity": null, "raman_active": true, "kinetic_energy": "O 90%", "motion": "stretches Te–O"}, {"frequency_cm-1": 682, "symmetry": "Au", "relative_intensity": null, "raman_active": false, "kinetic_energy": "O 91%", "motion": "stretches Te–O"}, {"frequency_cm-1": 686, "symmetry": "B2u (∥ b)", "relative_intensity": 97, "raman_active": false, "kinetic_energy": "O 88%", "motion": "stretches Te–O antisymmetrically"}, {"frequency_cm-1": 699, "symmetry": "B3u (∥ a)", "relative_intensity": 24, "raman_active": false, "kinetic_energy": "O 88%", "motion": "stretches Te–O antisymmetrically"}, {"frequency_cm-1": 711, "symmetry": "B3g", "relative_intensity": null, "raman_active": true, "kinetic_energy": "O 91%", "motion": "stretches Te–O antisymmetrically"}, {"frequency_cm-1": 739, "symmetry": "B1u (∥ c)", "relative_intensity": 12, "raman_active": false, "kinetic_energy": "O 91%", "motion": "stretches Te–O"}, {"frequency_cm-1": 761, "symmetry": "B3u (∥ a)", "relative_intensity": 32, "raman_active": false, "kinetic_energy": "O 93%", "motion": "stretches Te–O symmetrically"}, {"frequency_cm-1": 764, "symmetry": "Au", "relative_intensity": null, "raman_active": false, "kinetic_energy": "O 90%", "motion": "stretches Te–O"}, {"frequency_cm-1": 777, "symmetry": "B2u (∥ b)", "relative_intensity": 1, "raman_active": false, "kinetic_energy": "O 93%", "motion": "stretches Te–O symmetrically"}, {"frequency_cm-1": 780, "symmetry": "B1g", "relative_intensity": null, "raman_active": true, "kinetic_energy": "O 93%", "motion": "stretches Te–O"}, {"frequency_cm-1": 786, "symmetry": "B3g", "relative_intensity": null, "raman_active": true, "kinetic_energy": "O 94%", "motion": "stretches Te–O symmetrically"}, {"frequency_cm-1": 788, "symmetry": "B2g", "relative_intensity": null, "raman_active": true, "kinetic_energy": "O 90%", "motion": "stretches Te–O"}, {"frequency_cm-1": 805, "symmetry": "Ag", "relative_intensity": null, "raman_active": true, "kinetic_energy": "O 93%", "motion": "stretches Te–O"}, {"frequency_cm-1": 816, "symmetry": "B2g", "relative_intensity": null, "raman_active": true, "kinetic_energy": "O 92%", "motion": "stretches Te–O"}]}, "structure": {"cell": {"a": 7.291, "b": 10.697, "c": 5.988}, "sites": [["Mg", "4c", 0, 0.0574, 0.25], ["Te", "8d", 0.1347, 0.3455, 0.009], ["O", "4c", 0, 0.4372, 0.25], ["O", "8d", 0.1485, 0.066, 0.5504], ["O", "8d", 0.1897, 0.2051, 0.1832]], "relaxed_in": "r²SCAN", "starting_structure": "a measured one from the Crystallography Open Database"}, "ground_state": {"method": "r²SCAN", "program": "dft", "energy_above_hull_meV_per_atom": 10, "magnetic_order": "none"}, "notes_on_the_results": {"notes": ["The second strongest line, at 686 cm⁻¹, is 97% as strong as the strongest, so a small error could make them change places.", "The Born charges, as means over directions and each element's atoms, are 2.37 for Mg, 3.96 for Te and −2.06 for O. A line's dipole needn't follow from the mean Born charges, since their principal values run from 2.49 to 5.84 for Te and from −4.45 to −1.00 for O."]}, "run_times": {"this_property": ["r²SCAN DFPT Γ-point phonons, permittivity and Born charges with their ground state (32 atoms, 36 k-points, further k-points of its own for the field's response): 3.0 min on 16 vCPUs (Intel Xeon)."]}}